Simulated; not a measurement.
{"formula": "SrAg2GeSe4", "space_group": "Pmn2_1", "property": "band gap", "method": {"name": "HSE06, without phonons or spin–orbit coupling, but for the values that name the coupling", "program": "dft", "known_error": "In our tests on 80 compounds of Cu or Ag, HSE06 missed the measured gap by 0.35 eV on average, and was usually too narrow."}, "notes": ["Coordinates of k are in the reciprocal axes of the conventional cell."], "caution": "The crystal's structure or ground state is in some doubt; see the notes after the results.", "structure": {"cell": {"a": 9.808, "b": 6.623, "c": 6.626}, "sites": [["Ag", "4b", 0.2506, 0.2217, 0], ["Sr", "2a", 0, 0.2536, 0.4555], ["Ge", "2a", 0, 0.6868, 1.0099], ["Se", "2a", 0, 0.3407, 0.9294], ["Se", "2a", 0, 0.7247, 0.3659], ["Se", "4b", 0.1992, 0.8352, 0.8856]], "relaxed_in": "r²SCAN+rVV10", "starting_structure": "a calculated one from the Alexandria database"}, "values": {"band_gap_eV": 1.57, "gap_type": "indirect", "valence_top_at": "zone-boundary point k = (0, 0.5, 0)", "conduction_bottom_at": "Γ", "least_direct_gap_eV": 1.9, "least_direct_gap_at": "Γ", "band_gap_with_spin_orbit_eV": 1.57}, "ground_state": {"method": "r²SCAN+rVV10", "program": "dft", "energy_above_hull_meV_per_atom": 62, "band_gap_eV": 1.01, "magnetic_order": "none"}, "notes_on_the_results": {"notes": ["Spin–orbit coupling doesn't change the gap in r²SCAN on this structure, and so is taken not to change HSE06's.", "The remaining notes are on the crystal's structure and ground state.", "The crystal's relaxation moved far from the starting structure.", "The crystal lies 62 meV per atom above another structure of this formula, one from OQMD in space group I222."]}, "run_times": {"this_property": ["HSE06 single point with band energies (16 atoms, 32 k-points, bands at 1 k-point): 29 s on 32 vCPUs (AMD EPYC).", "r²SCAN single point, 2 runs (16 atoms): 21 s (24 k-points) and 48 s (96 k-points) on 4 vCPUs (AMD EPYC).", "r²SCAN single point with band energies (16 atoms, 24 k-points, bands at 66 k-points): 24 s on 16 vCPUs (AMD EPYC).", "r²SCAN single point with band energies (16 atoms, 24 k-points, bands at 25 k-points): 43 s on 4 vCPUs (AMD EPYC).", "r²SCAN+SOC single point with band energies (16 atoms, 24 k-points, with a search for the band edges over many further k-points): 2.4 min on 16 vCPUs (AMD EPYC).", "Together these used 67 vCPU-minutes.", "Of these, the runs added for a study of the band edges with spin–orbit coupling (methods run: r²SCAN, r²SCAN+SOC) used 52 vCPU-minutes.", "A calculation may also rest on runs that weren't added for it."]}}